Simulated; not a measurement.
{"formula": "MnPtGe", "space_group": "Pnma", "property": "relaxed structure and formation energy", "method": {"name": "r²SCAN", "program": "our DFT code", "known_error": "On magnetic metals in our tests, it missed measured formation enthalpies by 0.08 eV per atom and volumes by 2% on average. Its competing phases and elements may have used any of our builds. Put on one zero, their energies agreed within 0.13 meV per atom in nine of ten, but about one magnetic run in fifty ended in another state."}, "notes": ["The values with spin–orbit coupling rest on a further run, with no atom moved and the spins started along c. All the others leave it out. In our tests on six compounds, our DFT code and VASP differed by 0.01 eV per atom on average in the coupling's effect on the formation energy.", "The hull is built from a list of measured and predicted phases of these elements, in the same method. Most of those were relaxed by a learned potential and then loosely by DFT, which in a few left the potential's cell as it was.", "In our tests the cohesive energies of 22 transition metals missed by 0.4 eV per atom on average, and a compound carries its elements' errors in proportion.", "The states at the Fermi level are averaged over about 0.1 eV.", "The formation energy is relative to antiferromagnetic δ-Mn (lower in r²SCAN than its usual form), fcc Pt and diamond Ge.", "r²SCAN can give a metal moments that are too large, or that the real one lacks, and can choose the wrong order.", "r²SCAN's large moments on Mn made several metals' volumes over 5% too large in our tests."], "caution": "Some of these results are doubtful; see the notes after them.", "values": {"formation_energy_eV_per_atom": -0.485, "energy_above_hull_meV_per_atom": 21, "cohesive_energy_eV_per_atom": 4.75, "band_gap_eV": 0.0, "states_at_fermi_level_per_eV_per_atom": 0.29, "unenhanced_sommerfeld_coefficient_mJ_per_K2_per_mol_of_atoms": 0.69, "density_g_per_cm3": 11.04, "volume_Å3_per_atom": 16.18, "magnetic_order": "antiferromagnetic", "kind_of_order_is_decided_in_this_method": true, "net_moment_μB_per_formula_unit": 0.0, "formation_energy_with_spin_orbit_eV_per_atom": -0.472, "band_gap_with_spin_orbit_eV": 0.0, "states_at_fermi_level_with_spin_orbit_per_eV_per_atom": 0.3, "dimensions_of_bonding": 3, "is_polar": false, "nearest_neighbours_Å": {"Pt–Ge": 2.47, "Mn–Pt": 2.76}, "neighbours": {"Mn": "5 Pt (2 at 2.76, 2 at 2.77 and 1 at 2.85 Å), 6 Ge at 2.84 to 3.24 Å and 2 Mn at 3.28 Å", "Pt": "4 Ge (1 at 2.47, 2 at 2.51 and 1 at 2.57 Å) and 5 Mn (2 at 2.76, 2 at 2.77 and 1 at 2.85 Å)", "Ge": "4 Pt (1 at 2.47, 2 at 2.51 and 1 at 2.57 Å), 6 Mn at 2.84 to 3.24 Å and 2 Ge at 3.05 Å [distorted cuboctahedron]"}, "shortest_distances_of_other_pairs_Å": {"Pt–Pt": 3.64}, "lowest_mixture_of_other_formulas": [{"formula": "MnPt", "space_group": "P4/mmm", "share_of_atoms": 0.667, "formation_energy_eV_per_atom": -0.76, "structure_is_from": "the Materials Project"}, {"formula": "Ge", "share_of_atoms": 0.333}], "energy_above_that_mixture_meV_per_atom": 21}, "measured": ["Measured on MnPtGe (P-62c): saturation moment per atom 1.1 μB (powder, 1.8 K, SQUID magnetometry)."], "structure": {"cell": {"a": 6.355, "b": 3.871, "c": 7.89}, "sites": [["Mn", "4c", 0.0314, 0.25, 0.1655], ["Pt", "4c", 0.276, 0.25, 0.863], ["Ge", "4c", 0.1693, 0.25, 0.5615]], "relaxed_in": "r²SCAN", "before_relaxation": {"source": "a guess, made by putting other elements into another crystal's structure, and relaxing or resizing it with learned potentials", "space_group": "Pnma", "cell": {"a": 6.332, "b": 4.002, "c": 7.652}, "sites": [["Mn", "4c", 0.0057, 0.25, 0.1897], ["Pt", "4c", 0.2873, 0.25, 0.8993], ["Ge", "4c", 0.1927, 0.25, 0.5882]]}}, "notes_on_the_results": {"notes": ["DFT reaches this structure both by itself and after a learned potential has taken the relaxation's first steps. No distortion of lower symmetry was looked for, except any that an order of spins or orbitals brings, so the crystal may be unstable against one.", "Another structure of this formula, one built by analogy with a form of MnNiGe, in space group Pnma too, with much the same sites, lies 18 meV per atom above the crystal.", "In its magnetic order, a distortion shifts atoms by up to 0.02 Å, which is averaged out in the structure that is given.", "It has no gap, as the valence and conduction bands overlap, by at least 0.55 eV.", "With spin–orbit coupling it has no gap, as the valence and conduction bands overlap by at least 0.47 eV. Without it there is none, as they overlap by at least 0.55 eV. The two overlaps come from different k-points, so a change in them needn't all be the coupling's."]}, "run_times": {"relaxation_and_ground_state": ["The learned potential PET-OMat, first guess at the structure, which DFT may not use (12 atoms): 7 s on 4 vCPUs (AMD EPYC).", "Our DFT code, r²SCAN single point, 16 runs (12 atoms, spin-polarised): from 24 s (48 k-points) to 61 s (192 k-points, light settings) on 4 vCPUs (Intel Xeon), summing to 11 min.", "Our DFT code, r²SCAN single point, 22 runs (spin-polarised): from 9 s (12 atoms, 168 k-points, light settings) to 85 s (24 atoms, 224 k-points) on 16 vCPUs, summing to 9.6 min.", "Our DFT code, r²SCAN relaxation, 8 runs (spin-polarised): from 7 s (12 atoms, 90 k-points, 3 steps) to 3.6 min (24 atoms, 120 k-points, 15 steps) on 16 vCPUs, summing to 6.8 min.", "Our DFT code, r²SCAN single point with band energies, 3 runs (24 atoms, 240 k-points, spin-polarised): from 40 s (bands at 40 k-points) to 2.1 min (bands at 175 k-points) on 16 vCPUs, summing to 3.8 min.", "Our DFT code, r²SCAN single point with density of states (24 atoms, 54 k-points, 432-point k-mesh for the density of states, spin-polarised): 60 s on 16 vCPUs (AMD EPYC).", "Our DFT code, r²SCAN+SOC single point with density of states (24 atoms, 54 k-points, 432-point k-mesh for the density of states): 3.1 min on 16 vCPUs (Intel Xeon).", "Our DFT code, r²SCAN+SOC single point with band energies (24 atoms, 54 k-points, bands at 15 k-points): 58 s on 16 vCPUs (AMD EPYC).", "Together these used 7.5 vCPU-hours."]}}